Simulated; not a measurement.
{"formula": "La2PtIn3", "space_group": "P6_3/mmc", "property": "relaxed structure and formation energy", "method": {"name": "r²SCAN", "program": "dft", "known_error": "On alloys and other crystals with few anions or none in our tests, it missed measured formation enthalpies by 0.05 eV per atom and volumes by 1.5% on average. Its competing phases and elements may have used any of our builds. Put on one zero, their energies agreed within 0.13 meV per atom in nine of ten, but about one magnetic run in fifty ended in another state."}, "notes": ["A learned potential took the relaxation's first steps, and DFT finished it. No distortion of lower symmetry was looked for, except any that an order of spins or orbitals brings, so the crystal may be unstable against one.", "The values with spin–orbit coupling rest on a further run, with no atom moved. All the others leave it out.", "The hull is built from a list of measured and predicted phases of these elements, in the same method. Most of those were relaxed by a learned potential and then loosely by DFT, which in a few left the potential's cell as it was.", "In our tests the cohesive energies of 22 transition metals missed by 0.4 eV per atom on average, and a compound carries its elements' errors in proportion.", "The states at the Fermi level are averaged over about 0.1 eV.", "The formation energy is relative to double hcp La, fcc Pt and tetragonal In.", "Our list of phases has no other structure of this formula, so none was compared."], "structure": {"cell": {"a": 6.156, "c": 9.024}, "sites": [["La", "4f", "1/3", "2/3", 0.0712], ["Pt", "2a", 0, 0, 0], ["In", "6h", 0.8358, 0.6716, 0.25]], "relaxed_in": "r²SCAN", "before_relaxation": {"source": "a guess, made by putting other elements into a known structure and scaling its cell", "space_group": "P6_3/mmc", "cell": {"a": 6.14, "c": 9.323}, "sites": [["La", "4f", "1/3", "2/3", 0.0564], ["Pt", "2a", 0, 0, 0], ["In", "6h", 0.8401, 0.6802, 0.25]]}}, "values": {"formation_energy_eV_per_atom": -0.756, "energy_above_hull_meV_per_atom": 131, "cohesive_energy_eV_per_atom": 4.21, "band_gap_eV": 0.0, "states_at_fermi_level_per_eV_per_atom": 0.48, "unenhanced_sommerfeld_coefficient_mJ_per_K2_per_mol_of_atoms": 1.12, "density_g_per_cm3": 9.17, "volume_Å3_per_atom": 24.68, "magnetic_order": "none", "formation_energy_with_spin_orbit_eV_per_atom": -0.75, "band_gap_with_spin_orbit_eV": 0.0, "states_at_fermi_level_with_spin_orbit_per_eV_per_atom": 0.49, "dimensions_of_bonding": 3, "is_polar": false, "nearest_neighbours_Å": {"Pt–In": 2.86, "La–La": 3.23}, "neighbours": {"La": "4 La (1 at 3.23 and 3 at 3.78 Å), 9 In (3 at 3.41 and 6 at 3.48 Å) and 3 Pt at 3.61 Å", "Pt": "6 In at 2.86 Å and 6 La at 3.61 Å [icosahedron]", "In": "2 Pt at 2.86 Å, 4 In (2 at 3.03 and 2 at 3.12 Å) and 6 La (2 at 3.41 and 4 at 3.48 Å) [icosahedron]"}, "lowest_mixture_of_other_formulas": [{"formula": "LaIn2", "space_group": "Imma", "share_of_atoms": 0.5, "formation_energy_eV_per_atom": -0.67, "structure_is_from": "the Materials Project"}, {"formula": "LaPtIn", "space_group": "P-62m", "share_of_atoms": 0.5, "formation_energy_eV_per_atom": -1.104, "structure_is_from": "the Materials Project"}], "energy_above_that_mixture_meV_per_atom": 131}, "notes_on_the_results": {"notes": ["No lower state came from starting with parallel or opposed spins. The first, coarse run had moments, which died in the relaxation."]}, "run_times": {"relaxation_and_ground_state": ["The learned potential PET-MAD, first guess at the structure, which DFT may not use (12 atoms): 11 s on 4 vCPUs (AMD EPYC).", "r²SCAN single point, 9 runs (12 atoms): from 11 s (144 k-points, light settings) to 29 s (144 k-points, spin-polarised, light settings) on 4 vCPUs, summing to 3.2 min.", "r²SCAN single point, 2 runs (24 atoms, 72 k-points, spin-polarised, light settings): 24 to 29 s each on 16 vCPUs (AMD EPYC).", "r²SCAN relaxation, 2 runs (12 atoms, 144 k-points, spin-polarised, 7 steps): 21 to 25 s each on 16 vCPUs (AMD EPYC).", "r²SCAN single point with band energies (12 atoms, 245 k-points, bands at 100 k-points): 16 s on 16 vCPUs (AMD EPYC).", "r²SCAN single point with density of states (12 atoms, 100 k-points, 800-point k-mesh for the density of states): 10 s on 16 vCPUs (AMD EPYC).", "r²SCAN+SOC single point with density of states (12 atoms, 100 k-points, 800-point k-mesh for the density of states): 32 s on 16 vCPUs (AMD EPYC).", "Together these used 56 vCPU-minutes."]}}